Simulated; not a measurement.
{"formula": "Sr6N2Te3", "space_group": "I4/mmm", "property": "shifts of the vibrations at Γ with pressure", "method": {"name": "harmonic modes at Γ, from force constants by displacements in r²SCAN+rVV10, in cells with 2% less and more volume, with the shape and atoms relaxed", "program": "The DFT code, with our own scripts for the modes and their slopes", "known_error": "In our tests on 14 insulators without moments, half of 62 measured slopes, all under 10 cm⁻¹ per GPa, were met within 0.4, and nine in ten within 1.1."}, "notes": ["A Grüneisen parameter is −d ln ν/d ln V, and a slope is that times the frequency over the bulk modulus, both at zero pressure and 0 K.", "Under 50 cm⁻¹ neither a Grüneisen parameter nor a slope counts as a value, since a small error in the forces can change them much.", "In our tests, two codes' Grüneisen parameters differed by up to 0.15 for lines above 170 cm⁻¹, and mostly by up to 0.4 for those from 90 to 150, and none under 90 was compared. For a line near 90 cm⁻¹ that pressure softens fast, they were −5.9 and −4.4.", "Polar modes are taken at their transverse frequencies.", "The values leave out spin–orbit coupling.", "The remaining notes are on the crystal's structure and ground state.", "Without spin–orbit coupling, a narrow gap in r²SCAN+rVV10 of a compound of Sb, Te, Hg or Tl can be too wide as well as too narrow."], "caution": "The crystal's structure or ground state is in some doubt; see the notes after the results.", "structure": {"cell": {"a": 5.017, "c": 26.652}, "sites": [["Sr", "4e", 0, 0, 0.3079], ["Sr", "8g", 0, 0.5, 0.0852], ["N", "4e", 0, 0, 0.3957], ["Te", "2a", 0, 0, 0], ["Te", "4e", 0, 0, 0.179]], "relaxed_in": "r²SCAN+rVV10", "starting_structure": "a calculated one from the Alexandria database"}, "values": {"highest_mode_slope_cm-1_per_GPa": 5.2, "highest_mode_gruneisen_parameter": 0.45, "least_gruneisen_parameter_of_modes_from_50_cm-1": 0.44, "modes": [{"frequency_cm-1": 38, "symmetry": "Eg", "allowed_in": "Raman", "gruneisen_parameter": null, "slope_cm-1_per_GPa": null, "kinetic_energy_and_motion": "Sr 55%, Te 42%"}, {"frequency_cm-1": 62, "symmetry": "Eu", "allowed_in": "infrared", "gruneisen_parameter": 0.8, "slope_cm-1_per_GPa": 1.2, "kinetic_energy_and_motion": "Te 60%, Sr 40%"}, {"frequency_cm-1": 83, "symmetry": "A1g", "allowed_in": "Raman", "gruneisen_parameter": 2.9, "slope_cm-1_per_GPa": 5.8, "kinetic_energy_and_motion": "Sr 60%, Te 36%"}, {"frequency_cm-1": 83, "symmetry": "Eg", "allowed_in": "Raman", "gruneisen_parameter": 1.8, "slope_cm-1_per_GPa": 3.6, "kinetic_energy_and_motion": "Sr 59%, Te 41%"}, {"frequency_cm-1": 85, "symmetry": "B2u", "allowed_in": "neither Raman nor infrared", "gruneisen_parameter": 1.6, "slope_cm-1_per_GPa": 3.2, "kinetic_energy_and_motion": "Sr 100%"}, {"frequency_cm-1": 85, "symmetry": "Eu", "allowed_in": "infrared", "gruneisen_parameter": 2.0, "slope_cm-1_per_GPa": 4.3, "kinetic_energy_and_motion": "Sr 54%, Te 46%"}, {"frequency_cm-1": 90, "symmetry": "Eg", "allowed_in": "Raman", "gruneisen_parameter": 1.9, "slope_cm-1_per_GPa": 4.1, "kinetic_energy_and_motion": "Sr 83%, Te 17%"}, {"frequency_cm-1": 95, "symmetry": "B1g", "allowed_in": "Raman", "gruneisen_parameter": 1.5, "slope_cm-1_per_GPa": 3.5, "kinetic_energy_and_motion": "Sr 100%"}, {"frequency_cm-1": 95, "symmetry": "A2u", "allowed_in": "infrared", "gruneisen_parameter": 2.0, "slope_cm-1_per_GPa": 4.6, "kinetic_energy_and_motion": "Te 77%, Sr 23%"}, {"frequency_cm-1": 101, "symmetry": "A1g", "allowed_in": "Raman", "gruneisen_parameter": 1.0, "slope_cm-1_per_GPa": 2.5, "kinetic_energy_and_motion": "Te 63%, Sr 34%"}, {"frequency_cm-1": 105, "symmetry": "Eu", "allowed_in": "infrared", "gruneisen_parameter": 1.5, "slope_cm-1_per_GPa": 3.9, "kinetic_energy_and_motion": "Sr 50%, Te 49%"}, {"frequency_cm-1": 120, "symmetry": "A2u", "allowed_in": "infrared", "gruneisen_parameter": 2.0, "slope_cm-1_per_GPa": 6.0, "kinetic_energy_and_motion": "Te 69%, Sr 29%"}, {"frequency_cm-1": 153, "symmetry": "Eg", "allowed_in": "Raman", "gruneisen_parameter": 0.5, "slope_cm-1_per_GPa": 1.9, "kinetic_energy_and_motion": "Sr 98%"}, {"frequency_cm-1": 154, "symmetry": "Eu", "allowed_in": "infrared", "gruneisen_parameter": 0.6, "slope_cm-1_per_GPa": 2.4, "kinetic_energy_and_motion": "Sr 95%"}, {"frequency_cm-1": 168, "symmetry": "A1g", "allowed_in": "Raman", "gruneisen_parameter": 0.9, "slope_cm-1_per_GPa": 3.9, "kinetic_energy_and_motion": "Sr 99%"}, {"frequency_cm-1": 180, "symmetry": "A2u", "allowed_in": "infrared", "gruneisen_parameter": 0.95, "slope_cm-1_per_GPa": 4.2, "kinetic_energy_and_motion": "Sr 86%"}, {"frequency_cm-1": 269, "symmetry": "Eu", "allowed_in": "infrared", "gruneisen_parameter": 1.93, "slope_cm-1_per_GPa": 12.7, "kinetic_energy_and_motion": "N 94%; stretches Sr–N"}, {"frequency_cm-1": 270, "symmetry": "Eg", "allowed_in": "Raman", "gruneisen_parameter": 1.91, "slope_cm-1_per_GPa": 12.6, "kinetic_energy_and_motion": "N 94%; stretches Sr–N"}, {"frequency_cm-1": 435, "symmetry": "A2u", "allowed_in": "infrared", "gruneisen_parameter": 0.44, "slope_cm-1_per_GPa": 4.7, "kinetic_energy_and_motion": "N 94%; stretches Sr–N"}, {"frequency_cm-1": 469, "symmetry": "A1g", "allowed_in": "Raman", "gruneisen_parameter": 0.45, "slope_cm-1_per_GPa": 5.2, "kinetic_energy_and_motion": "N 93%; stretches Sr–N"}], "bulk_modulus_GPa": 41, "percent_change_of_axes_for_1_percent_of_volume": {"a": 0.32, "c": 0.37}}, "ground_state": {"method": "r²SCAN+rVV10", "program": "dft", "energy_above_hull_meV_per_atom": 70, "magnetic_order": "none"}, "notes_on_the_results": {"notes": ["A separate calculation of its harmonic spectrum, by frozen waves, found no imaginary mode at its own wavevectors.", "The remaining notes are on the crystal's structure and ground state.", "The crystal lies 70 meV per atom above another structure of this formula, one built by analogy with a form of Ca₆N₂Te₃, in space group R-3c."]}, "run_times": {"this_property": ["r²SCAN+rVV10 relaxation in a fixed cell, 5 runs (11 atoms, 128 k-points): from 9 s (2 steps) to 23 s (3 steps) on 16 vCPUs (AMD EPYC), summing to 72 s.", "r²SCAN+rVV10 finite-difference Γ-point phonons with their ground state, 4 runs (11 atoms): from 97 s (72 k-points) to 4.2 min (256 k-points) on 16 vCPUs (Intel Xeon), summing to 11 min.", "Together these used 3.3 vCPU-hours."]}}